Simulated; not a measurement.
{"formula": "MgSn2O5", "space_group": "Cmcm", "property": "point defect", "of": {"defect": "Sn on Mg's site"}, "method": {"name": "HSE06 supercell at one k-point, with the atoms held where r²SCAN left them after a search in PBEsol, and corrected for its size", "program": "VASP 6.6.1, with our DFT code for the band gap and the permittivities, and pydefect 0.10.1 for the correction", "known_error": "This sort of defect wasn't checked systematically, but donors' levels deeper than 0.1 eV were 0.3 eV from measured ones on average, and anion vacancies' 0.5 eV."}, "notes": ["Charges from +2 to 0 were calculated, in a supercell of 80 atoms whose images lie 10.2 Å apart. There, at one mean-value k-point, away from Γ, VASP relaxed ten defect structures with PBEsol, and then, with r²SCAN, the best at each charge that the defect held. A relaxation stops, often at its first step in the second functional, once it is predicted to gain under 4 meV more in the first or 8 meV in the second, and that gain is counted. One that runs out of steps may have up to 50 meV left. The size correction (after Kumagai and Oba) uses a static permittivity of 8.1 to 10.8 by axis.", "Only the nearest neighbours are listed, so longer bonds may be left out.", "The remaining notes are on the crystal's structure and ground state.", "The gap in r²SCAN is typically 20 to 30% too narrow, by our tests."], "caution": "Some of these results are doubtful; see the notes after them.", "values": {"host_band_gap_eV": 3.6, "stable_charges": null, "transition_levels": [{"charges": "+2/+1", "above_valence_band_eV": null, "below_conduction_band_eV": null}, {"charges": "+1/0", "above_valence_band_eV": null, "below_conduction_band_eV": null}]}, "structure": {"cell": {"a": 3.941, "b": 10.319, "c": 10.214}, "sites": [["Mg", "4c", 0, 0.1877, 0.25], ["Sn", "8f", 0, 0.1356, 0.5666], ["O", "4c", 0, 0.7745, 0.25], ["O", "8f", 0, 0.0516, 0.1151], ["O", "8f", 0, 0.3059, 0.0642]], "relaxed_in": "r²SCAN", "starting_structure": "a calculated one from the Materials Project"}, "ground_state": {"method": "r²SCAN", "program": "our DFT code", "energy_above_hull_meV_per_atom": 57, "magnetic_order": "none"}, "notes_on_the_results": {"notes": ["VASP then ran HSE06 on two of the defect's structures and on the perfect cell, with the atoms held. Those are the states that were stable in r²SCAN or might become so, and the hybrid hasn't tested any other charge. The valence-band top is the perfect cell's highest level, moved by r²SCAN's step from its k-point to the true top, and the gap of 3.6 eV is HSE06's by our DFT code. These values leave out spin–orbit coupling, which hardly changes the ground state's gap.", "As the Fermi level rises through the gap, the defect's charge seems to go from +2 to +1, then 0. (+2/+1) isn't settled: at a charge of +1, the study in r²SCAN, with self-interaction taken out, traps its electron, and the hybrid binds it less than that study does, and by under 0.6 eV if at all, on a structure from that study. (+1/0) isn't settled: at a charge of +1, the study in r²SCAN, with self-interaction taken out, traps its electron, and the hybrid binds it less than that study does, and by under 0.6 eV if at all, on a structure from that study. It isn't known whether the defect can turn negative.", "Counting from the valence-band top, the study from r²SCAN's energies, in the same gap, has (+2/+1) at 3.26 eV; (+1/0) not settled. That study's energy at a charge of +1 isn't plain r²SCAN's, whose self-interaction tends to spread a carrier. The trapped electron's energy is taken from its orbital, as calculated in the same structure without that carrier. Not all of that study's levels are settled.", "At a charge of +2, it has 6 O at 1.99 to 2.18 Å, where Mg had 6 O at 1.97 to 2.26 Å.", "With self-interaction taken out, the study in r²SCAN traps an electron 0.34 eV from the conduction-band bottom, at a charge of +1. Methods can differ by half an eV or more on such a carrier, even on one structure.", "These further numbers aren't settled. A state at a charge of +1 isn't counted, since a carrier is bound less than in r²SCAN with its self-interaction taken out. If it is counted, then by HSE06's own states, at +2 and +1, (+2/+1) lies 0.18 eV inside the conduction band.", "HSE06 often makes so wide a gap too narrow, by a few tenths of an eV or, in the widest, by over 2 eV, so levels may lie further from one edge or both than is given, and one just inside the true gap may be missed."]}, "run_times": {"this_property": ["Our DFT code, r²SCAN single point (16 atoms, 48 k-points): 13 s on 4 vCPUs (Intel Xeon Platinum 8488C).", "Our DFT code, HSE06 single point with band energies (16 atoms, 81 k-points, bands at 3 k-points): 86 s on 16 vCPUs (AMD EPYC).", "Our DFT code, r²SCAN single point with band energies (16 atoms, 96 k-points, bands at 4 k-points): 8 s on 4 vCPUs (Intel Xeon 6975P-C).", "Our DFT code, r²SCAN DFPT Γ-point phonons, permittivity and Born charges with their ground state (16 atoms, 80 k-points, further k-points of its own for the field's response): 88 s on 4 vCPUs (Intel Xeon 6975P-C).", "pydefect, finite-size charge corrections, 13 runs: 2 to 4 s each on 4 vCPUs (AMD EPYC), summing to 34 s.", "Its runs, timed or not, include those on the perfect crystal, and the semilocal search for the defect's structures."]}}